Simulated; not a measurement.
{"material": "amorphous Si₇₇C₁₆B₇ at 2.183 g/cm³", "family": "covalent amorphous films", "design": {"base": "Si", "second": "B", "second_percent": 7, "third": "C", "third_percent": 16, "fourth": null, "fourth_percent": 0, "packing": 91}, "nominal_atomic_percent": {"B": 7.0, "C": 16.0, "Si": 77.0}, "method": "One cell of this glass, which learned potentials quenched from the melt and DFT then relaxed. One cell's values scatter about the glass's. Springs hindered gas molecules from forming while it was hot, and where there is Si they also hinder any O from bonding to C or H. The density is an input. So fast a quench leaves far more dangling bonds than a real film has, and the composition may really crystallise or unmix. VASP then calculated the cells in r²SCAN+rVV10 at one k-point, without spin. A cell counts as relaxed if no force is over 0.15 eV/Å. A learned potential proposes how the ions follow a strain or a field, and directions in which it slides are pinned. That can leave one cell's modulus a fifth too high. The moduli are Voigt's averages, an upper bound. Neighbours are counted within 0.4 Å of the sum of their covalent radii but not across four-membered rings, and their means are over the atoms other than hydrogen. The mean bond length averages each kind of bond's median, and leaves out bonds to hydrogen. The formation energy is from the elements' crystals and molecules, whose runs had their own cutoff and k-meshes, with no correction. The electrons' responses are plain r²SCAN's. The spectrum is of independent electrons on a finer mesh, with the empty bands raised by HSE06's shift. The index is at 633 nm, from ε∞ in a finite field, with that spectrum's dispersion. A defect's absorption can pull a cell's index below √ε∞.", "check_against_measurements": {"summary": "Against measurements on deposited films, at their measured densities, this method's mean error, and its root-mean-square error in a change, were: Young's modulus 15% high and 31% (9 cases, and 4 with no value); index 31% high and 76% (10 cases, and 7 with no value); dielectric constant κ 4% low and 23% (13 cases, and 1 with no value). Over amorphous materials of all sorts, they were 1% high and 2% for 50 bond lengths, and 1% high and 13% for 53 coordination numbers. The index did no better than predicting no change. No formation energy or thermal conductivity was compared.", "properties": {"Young's modulus": {"bar": "missed, with an error in a change of 31%, against a bar of 22% and 143% for predicting no change", "least_change_taken_as_resolved": "37%"}, "dielectric constant κ": {"bar": "missed, with an error in a change of 23%, against a bar of 15% and 40% for predicting no change", "least_change_taken_as_resolved": "27%"}, "mean bond length": {"bar": "missed, with an error in a change of 2.7% among films, against a bar of 2% and 22% for predicting no change", "least_change_taken_as_resolved": "4%"}, "mean coordination number": {"bar": "missed, with an error in a change of 13% (15% among films), against a bar of 10% and 69% for predicting no change", "least_change_taken_as_resolved": "17%"}}, "failed": {"refractive index": "an error in a change of 76%, against a bar of 3.5% and 18% for predicting no change"}}, "atoms_in_the_cell": {"B": 6, "C": 16, "Si": 75}, "density_g_per_cm3": 2.183, "youngs_modulus_gpa": 121.047, "mean_coordination": 3.897, "mean_bond_length_angstrom": 2.205, "formation_energy_ev_per_atom": 0.306, "pressure_gpa": -5.11, "bulk_modulus_gpa": 65.043, "shear_modulus_gpa": 50.867, "hse06_gap_between_levels_at_gamma_ev": 0.722, "failures": ["It gave no response to a field. Its ε∞ was very uneven or far too large, as a level in the gap can make it, and is left out."], "structure_from_the_learned_potential": {"cubic_cell_side_angstrom": 12.159, "positions_angstrom": {"B": [[3.924, 1.787, 11.349], [5.071, 0.761, 4.234], [5.692, 11.635, 5.536], [11.627, 6.493, 6.221], [5.088, 3.399, 8.972], [5.279, 0.981, 6.002]], "C": [[8.68, 8.07, 3.264], [11.823, 7.712, 7.277], [3.372, 8.958, 2.107], [10.195, 6.441, 5.5], [0.519, 9.994, 2.38], [1.794, 8.222, 4.709], [0.659, 5.609, 5.558], [2.75, 10.968, 4.414], [0.065, 0.072, 4.213], [10.986, 9.424, 4.93], [10.231, 8.819, 0.827], [11.618, 7.094, 2.903], [0.955, 10.516, 6.759], [9.8, 11.112, 2.642], [0.983, 8.212, 0.17], [1.878, 1.22, 6.351]], "Si": [[7.513, 8.306, 4.774], [5.508, 2.731, 7.087], [2.868, 8.41, 8.856], [3.8, 6.76, 7.477], [1.079, 6.643, 3.934], [4.85, 2.733, 0.722], [9.899, 4.844, 4.509], [0.15, 2.225, 6.402], [7.289, 8.464, 11.062], [5.638, 5.368, 8.754], [2.714, 8.895, 0.482], [5.717, 11.729, 0.661], [6.788, 9.662, 0.956], [10.421, 10.086, 11.6], [11.597, 11.388, 7.451], [10.864, 0.683, 5.351], [9.463, 7.359, 12.003], [8.692, 6.932, 6.527], [12.086, 3.982, 4.821], [10.676, 5.294, 11.189], [2.658, 10.572, 7.697], [0.631, 7.753, 8.921], [4.021, 4.043, 5.669], [10.382, 5.625, 2.39], [1.466, 4.051, 8.853], [9.213, 8.929, 9.958], [0.611, 5.778, 10.209], [5.94, 6.372, 1.038], [5.798, 6.701, 10.816], [7.901, 4.998, 7.818], [0.373, 9.257, 10.831], [11.619, 2.783, 8.64], [5.536, 0.202, 10.548], [7.748, 3.781, 4.372], [10.349, 7.797, 4.149], [5.971, 2.558, 10.6], [9.809, 10.213, 6.291], [1.816, 6.523, 12.056], [0.404, 8.94, 5.93], [1.41, 11.779, 5.427], [10.343, 11.98, 1.002], [3.634, 8.083, 5.484], [5.452, 7.332, 4.189], [8.909, 0.033, 3.939], [2.329, 0.774, 8.186], [11.412, 10.667, 3.557], [3.304, 2.586, 9.525], [5.546, 4.912, 4.043], [2.142, 9.54, 3.348], [3.547, 12.036, 11.802], [10.038, 8.378, 7.77], [9.513, 4.007, 9.491], [1.339, 11.417, 11.133], [7.533, 10.727, 5.272], [0.215, 0.573, 9.286], [7.805, 2.966, 6.564], [3.291, 0.267, 3.445], [4.513, 4.733, 1.926], [11.93, 8.458, 1.577], [11.014, 3.867, 0.997], [4.047, 10.437, 5.71], [2.195, 5.355, 2.09], [8.288, 6.69, 1.911], [3.475, 1.833, 5.425], [0.711, 3.429, 2.528], [8.287, 2.623, 10.974], [2.173, 5.156, 6.744], [9.396, 2.088, 0.847], [3.697, 7.713, 10.942], [0.526, 11.573, 1.203], [1.109, 1.023, 2.812], [5.838, 1.258, 2.339], [5.106, 8.358, 2.108], [8.036, 1.962, 2.824], [8.945, 9.511, 2.055]]}}, "structure_relaxed_by_dft": {"cubic_cell_side_angstrom": 12.159, "positions_angstrom": {"B": [[3.649, 1.899, 11.448], [4.931, 1.067, 4.174], [5.792, 11.56, 5.766], [11.637, 6.48, 6.229], [5.046, 3.354, 9.005], [5.383, 0.985, 5.868]], "C": [[8.686, 8.051, 3.274], [11.813, 7.682, 7.3], [3.389, 8.956, 2.114], [10.213, 6.41, 5.506], [0.519, 9.974, 2.394], [1.803, 8.227, 4.709], [0.677, 5.636, 5.543], [2.816, 10.98, 4.411], [0.104, 0.065, 4.19], [10.981, 9.4, 4.952], [10.237, 8.809, 0.836], [11.63, 7.068, 2.898], [0.952, 10.529, 6.727], [9.797, 11.111, 2.662], [0.991, 8.193, 0.162], [1.923, 1.245, 6.32]], "Si": [[7.52, 8.298, 4.801], [5.362, 2.748, 7.101], [2.878, 8.442, 8.861], [3.794, 6.771, 7.49], [1.096, 6.644, 3.927], [4.874, 2.784, 0.625], [9.911, 4.81, 4.504], [0.191, 2.27, 6.33], [7.26, 8.468, 11.097], [5.605, 5.325, 8.746], [2.729, 8.83, 0.502], [5.654, 11.766, 0.743], [6.783, 9.713, 0.992], [10.419, 10.089, 11.604], [11.519, 11.441, 7.337], [10.926, 0.729, 5.349], [9.449, 7.362, 12.014], [8.652, 6.824, 6.518], [12.129, 4.002, 4.795], [10.666, 5.343, 11.126], [2.642, 10.595, 7.701], [0.647, 7.759, 8.933], [4.029, 4.147, 5.668], [10.394, 5.598, 2.384], [1.452, 4.068, 8.831], [9.168, 8.967, 9.952], [0.631, 5.784, 10.2], [5.927, 6.379, 1.033], [5.82, 6.651, 10.807], [7.807, 4.874, 7.723], [0.367, 9.247, 10.823], [11.637, 2.778, 8.593], [5.441, 0.221, 10.629], [7.756, 3.733, 4.436], [10.363, 7.775, 4.16], [6.08, 2.531, 10.565], [9.807, 10.08, 6.414], [1.852, 6.489, 12.038], [0.408, 8.938, 5.938], [1.438, 11.772, 5.401], [10.341, 11.976, 1.0], [3.647, 8.074, 5.492], [5.461, 7.343, 4.192], [8.941, 0.049, 3.98], [2.317, 0.787, 8.193], [11.419, 10.659, 3.581], [3.226, 2.6, 9.554], [5.605, 4.935, 4.039], [2.158, 9.54, 3.356], [3.449, 12.14, 11.888], [9.961, 8.23, 7.813], [9.551, 4.043, 9.402], [1.286, 11.423, 11.103], [7.641, 10.695, 5.393], [0.181, 0.556, 9.219], [7.713, 2.698, 6.551], [3.341, 0.222, 3.359], [4.555, 4.72, 1.922], [11.938, 8.439, 1.583], [11.038, 3.884, 0.947], [4.067, 10.412, 5.747], [2.235, 5.351, 2.09], [8.289, 6.663, 1.921], [3.5, 1.943, 5.431], [0.738, 3.434, 2.493], [8.348, 2.662, 10.918], [2.169, 5.194, 6.746], [9.417, 2.097, 0.837], [3.724, 7.703, 10.946], [0.513, 11.558, 1.198], [1.13, 1.011, 2.789], [5.808, 1.389, 2.322], [5.144, 8.362, 2.108], [8.032, 1.966, 2.825], [8.958, 9.51, 2.08]]}}, "run_times": ["melt and quenches on learned NEPs in LAMMPS, and an anneal on PET-MAD-S 1.6, 6 runs (97 to 102 atoms): 4,618 to 7,047 s each on 4 vCPUs (AMD EPYC).", "r²SCAN+rVV10 relaxation in VASP, 5 runs (97 to 102 atoms): 716 to 1,200 s each on 16 vCPUs (AMD EPYC, Intel Xeon).", "r²SCAN response to a field in VASP, 3 runs (97 to 102 atoms): 2,168 to 9,194 s each on 16 vCPUs (AMD EPYC).", "r²SCAN+rVV10 force constants in VASP, 3 runs (97 to 102 atoms): 467 to 1,114 s each on 16 vCPUs (AMD EPYC, Intel Xeon).", "r²SCAN+rVV10 elastic constants in VASP, 5 runs (97 to 102 atoms): 624 to 2,049 s each on 16 vCPUs (AMD EPYC, Intel Xeon).", "HSE06 levels in VASP, 4 runs (97 to 102 atoms): 78 to 130 s each on 16 vCPUs (AMD EPYC, Intel Xeon).", "r²SCAN optical spectrum in VASP, 4 runs (97 to 102 atoms): 360 to 696 s each on 16 vCPUs (AMD EPYC, Intel Xeon).", "r²SCAN response to a field in VASP, with no result: 104 s on 16 vCPUs (AMD EPYC)."]}